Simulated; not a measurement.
{"formula": "CsNaC2", "space_group": "Pbcm", "property": "relaxed structure and formation energy", "method": {"name": "r²SCAN", "program": "dft", "known_error": "On alloys and other crystals with few anions or none in our tests, it missed measured formation enthalpies by 0.05 eV per atom and volumes by 1.5% on average. Its competing phases and elements may have used any of our builds. Put on one zero, their energies agreed within 0.13 meV per atom in nine of ten, but about one magnetic run in fifty ended in another state."}, "notes": ["A learned potential took the relaxation's first steps, and DFT finished it. No distortion of lower symmetry was looked for, except any that an order of spins or orbitals brings, so the crystal may be unstable against one.", "The hull is built from a list of measured and predicted phases of these elements, in the same method. Most of those were relaxed by a learned potential and then loosely by DFT, which in a few left the potential's cell as it was.", "A label such as C1 counts that element's sites, in the structure's order.", "The formation energy is relative to bcc Cs, bcc Na and graphite.", "Our list of phases has no other structure of this formula, so none was compared.", "The gap in r²SCAN is typically 20 to 30% too narrow, by our tests."], "values": {"formation_energy_eV_per_atom": 0.122, "energy_above_hull_meV_per_atom": 167, "cohesive_energy_eV_per_atom": 4.13, "band_gap_eV": 3.63, "gap_is_direct": false, "least_direct_gap_eV": 3.67, "density_g_per_cm3": 3.19, "volume_Å3_per_atom": 23.39, "magnetic_order": "none", "dimensions_of_bonding": 3, "is_polar": false, "nearest_neighbours_Å": {"C–C": 1.26, "Na–C": 2.58, "Cs–C": 3.36}, "neighbours": {"Cs": "8 C at 3.36 to 3.72 Å and 2 Na at 3.62 Å [1 more C at 3.95 Å]", "Na": "6 C (2 at 2.58, 2 at 2.69 and 2 at 2.73 Å)", "C1": "1 C at 1.26 Å, 2 Na at 2.73 Å and 5 Cs at 3.36 to 3.68 Å", "C2": "1 C at 1.26 Å, 4 Na (2 at 2.58 and 2 at 2.69 Å) and 1 Cs at 3.40 Å"}, "shortest_distances_of_other_pairs_Å": {"Na–Na": 3.26}, "lowest_mixture_of_other_formulas": [{"formula": "CsC8", "space_group": "Fddd", "share_of_atoms": 0.562, "formation_energy_eV_per_atom": -0.08, "structure_is_by_analogy": true}, {"formula": "Na", "share_of_atoms": 0.25}, {"formula": "Cs", "share_of_atoms": 0.188}], "energy_above_that_mixture_meV_per_atom": 167}, "structure": {"cell": {"a": 8.304, "b": 6.912, "c": 6.521}, "sites": [["Cs", "4d", 0.1562, 0.0417, 0.25], ["Na", "4c", 0.5398, 0.25, 0], ["C", "4d", 0.2483, 0.562, 0.25], ["C", "4d", 0.373, 0.459, 0.25]], "relaxed_in": "r²SCAN", "before_relaxation": {"source": "a calculated one from the Materials Project", "space_group": "Pbcm", "cell": {"a": 8.433, "b": 6.962, "c": 6.675}, "sites": [["Cs", "4d", 0.157, 0.0336, 0.25], ["Na", "4c", 0.531, 0.25, 0], ["C", "4d", 0.2514, 0.5575, 0.25], ["C", "4d", 0.3778, 0.4592, 0.25]]}}, "notes_on_the_results": {"notes": ["Through its 6 C, Na shares faces with 2 Na, edges with 2 Na, and corners with 4 Na (Na–C–Na 131°). That count leaves out Cs.", "The relaxed crystal is itself among the listed phases, one from the Materials Project, and the Materials Project or the COD lists a sample in its space group.", "No moments survive from a start with parallel spins.", "The band gap is indirect, from a point near k = (0.5, 0.34, 0.02) to the zone-boundary point k = (0.5, 0, 0). The least direct gap lies at a point near k = (0.44, 0, 0). Here k is in the reciprocal axes of the conventional cell."]}, "run_times": {"relaxation_and_ground_state": ["r²SCAN single point, 2 runs (16 atoms): 11 s (96 k-points) and 15 s (36 k-points, spin-polarised) on 4 vCPUs (AMD EPYC).", "r²SCAN relaxation (16 atoms, 36 k-points, 5 steps): 7 s on 16 vCPUs (AMD EPYC).", "r²SCAN single point with band energies (16 atoms, 36 k-points, bands at 68 k-points): 10 s on 16 vCPUs (AMD EPYC).", "r²SCAN single point with band energies, 2 runs (16 atoms, 36 k-points): 11 s (bands at 22 k-points) and 17 s (bands at 17 k-points) on 4 vCPUs (AMD EPYC).", "Together these used 8.1 vCPU-minutes."]}}